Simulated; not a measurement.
{"formula": "Tl3Bi2AsTe6", "space_group": "C2/m", "property": "relaxed structure and formation energy", "method": {"name": "r²SCAN+rVV10", "program": "dft"}, "notes": ["A learned potential took the relaxation's first steps, and DFT finished it. No distortion of lower symmetry was looked for, except any that an order of spins or orbitals brings, so the crystal may be unstable against one.", "The hull is built from a list of measured and predicted phases of these elements, in the same method. Most of those were relaxed by a learned potential and then loosely by DFT, which in a few left the potential's cell as it was.", "Without spin–orbit coupling, which lowers free atoms of Tl, Pb, Bi and Po, the cohesive energy is too high.", "A label such as Tl1 counts that element's sites, in the structure's order.", "Our list of phases has no other structure of this formula, so none was compared.", "Without spin–orbit coupling, the gap in r²SCAN+rVV10 of a compound of Pb, Bi or Po can be far wider than the real one, as it is in PbTe and Bi₂Te₃.", "With spin–orbit coupling a gap in r²SCAN+rVV10 is usually too narrow, so it needn't be nearer the real one than the gap without."], "caution": "Some of these results are doubtful; see the notes after them.", "values": {"formation_energy_eV_per_atom": -0.263, "energy_above_hull_meV_per_atom": 14, "cohesive_energy_eV_per_atom": 2.78, "band_gap_eV": 0.45, "gap_is_direct": true, "least_direct_gap_eV": 0.45, "density_g_per_cm3": 7.81, "volume_Å3_per_atom": 33.18, "magnetic_order": "none", "formation_energy_with_spin_orbit_eV_per_atom": -0.201, "band_gap_with_spin_orbit_eV": 0.0, "states_at_fermi_level_with_spin_orbit_per_eV_per_atom": null, "dimensions_of_bonding": 3, "is_polar": false, "nearest_neighbours_Å": {"As–Te": 2.93, "Bi–Te": 3.13, "Tl–Te": 3.33}, "neighbours": {"Tl1": "6 Te (4 at 3.34 and 2 at 3.47 Å) [TlTe₆ octahedron, angles 77 to 103°]", "Tl2": "6 Te (2 at 3.33, 2 at 3.39 and 2 at 3.42 Å) [TlTe₆ octahedron, angles 76 to 101°]", "Bi": "6 Te (2 at 3.13, 2 at 3.14 and 2 at 3.16 Å) [BiTe₆ octahedron, angles 82 to 94°]", "As": "6 Te (4 at 2.93 and 2 at 2.96 Å)", "Te1": "1 As at 2.96 Å, 2 Bi at 3.16 Å and 3 Tl (2 at 3.39 and 1 at 3.47 Å)", "Te2": "1 As at 2.93 Å, 2 Bi at 3.13 and 3.14 Å and 3 Tl (1 at 3.33, 1 at 3.34 and 1 at 3.42 Å)"}, "lowest_mixture_of_other_formulas": [{"formula": "TlBiTe2", "space_group": "R-3m", "share_of_atoms": 0.625, "formation_energy_eV_per_atom": -0.345, "structure_is_from": "the Materials Project"}, {"formula": "As2Te3", "space_group": "C2/m", "share_of_atoms": 0.208, "formation_energy_eV_per_atom": -0.007, "structure_is_from": "the Materials Project"}, {"formula": "Tl9BiTe6", "space_group": "I4/m", "share_of_atoms": 0.167, "formation_energy_eV_per_atom": -0.361, "structure_is_from": "the Materials Project"}], "energy_above_that_mixture_meV_per_atom": 14}, "structure": {"cell": {"a": 7.683, "b": 13.269, "c": 8.213, "beta": 107.99}, "sites": [["Tl", "2a", 0, 0, 0], ["Tl", "4g", 0, 0.3225, 0], ["Bi", "4h", 0, 0.1655, 0.5], ["As", "2d", 0, 0.5, 0.5], ["Te", "4i", 0.2622, 0, 0.7236], ["Te", "8j", 0.2274, 0.3436, 0.7153]], "relaxed_in": "r²SCAN+rVV10", "before_relaxation": {"source": "a calculated one from the Alexandria database", "space_group": "C2/m", "cell": {"a": 7.776, "b": 13.439, "c": 8.352, "beta": 108}, "sites": [["Tl", "2a", 0, 0, 0], ["Tl", "4g", 0, 0.325, 0], ["Bi", "4h", 0, 0.1659, 0.5], ["As", "2d", 0, 0.5, 0.5], ["Te", "4i", 0.261, 0, 0.7181], ["Te", "8j", 0.2265, 0.3439, 0.7123]]}}, "notes_on_the_results": {"notes": ["The values with spin–orbit coupling rest on a further run, with no atom moved. All the others leave it out. In our tests on four compounds of Pb, formation energies lay 0.12 eV per atom below measured enthalpies on average without the coupling, and 0.03 below with it. Its states at the Fermi level have no value with spin–orbit coupling, since the mesh of k-points doesn't resolve so few.", "With a gap as narrow as this crystal's, r²SCAN+rVV10 can put the wrong valley lowest, as it does in Ge.", "The formation energy is relative to hcp Tl, rhombohedral Bi, grey As and trigonal Te.", "No moments survive from a start with parallel spins.", "The band gap is direct, at Γ.", "With spin–orbit coupling any gap is at most 0.05 eV."], "on_the_method": {"known_error": "On compounds with a large volume per atom in our tests, it missed measured formation enthalpies by 0.06 eV per atom and volumes by 1.7% on average. Its competing phases and elements may have used any of our builds. Put on one zero, their energies agreed within 0.13 meV per atom in nine of ten, but about one magnetic run in fifty ended in another state."}}, "run_times": {"relaxation_and_ground_state": ["The learned potential PET-MAD, first guess at the structure, which DFT may not use (12 atoms): 10 s on 4 vCPUs (AMD EPYC).", "r²SCAN+rVV10 single point, 2 runs (12 atoms): 20 s (32 k-points) and 26 s (3×3×3 k-mesh, spin-polarised) on 4 vCPUs (Intel Xeon).", "r²SCAN+rVV10 relaxation, 2 runs (12 atoms): 8 s (48 k-points, 7 steps) and 9 s (100 k-points, 5 steps) on 16 vCPUs (AMD EPYC).", "r²SCAN+rVV10 single point with band energies, 2 runs (12 atoms, 63 k-points): 7 s (bands at 50 k-points) and 11 s (bands at 118 k-points) on 16 vCPUs (AMD EPYC).", "r²SCAN+rVV10+SOC single point with band energies, 2 runs (12 atoms, 32 k-points): 9 s (with a search for the band edges over many further k-points) and 25 s (bands at 10 k-points) on 16 vCPUs.", "r²SCAN+rVV10+SOC single point with density of states (12 atoms, 63 k-points, 504-point k-mesh for the density of states): 9.5 min on 16 vCPUs (Intel Xeon).", "Together these used 2.9 vCPU-hours."]}}